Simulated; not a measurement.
{"formula": "Ho5Si3B", "space_group": "P6_3/mcm", "property": "electric field gradients and quadrupole couplings", "method": {"name": "r²SCAN", "program": "our DFT code", "known_error": "In our tests on 74 crystals, 83 quadrupole couplings of various elements lay typically 10% from the measured ones, and within 25% four times in five, though small ones can be far off."}, "notes": ["The gradients are for atoms at rest. Vzz is the tensor's principal value of largest size. A coupling is the size of eQVzz/h, for the isotope's tabulated quadrupole moment Q (Stone, IAEA, INDC(NDS)-0833, 2021). A site's number counts its element's sites in the structure's order.", "In our tests on five metals of lanthanides with 4f in the core, each relaxed in both codes, our DFT code's and VASP's gradients at atoms other than the lanthanide and Pt differed by up to a quarter, and small ones and their asymmetries by more.", "Any hyperfine field from the 4f moments of Ho is left out.", "The remaining notes are on the crystal's structure and ground state.", "Ho is calculated as trivalent, with its 4f electrons held in the core, so their moment and levels are left out. Its PAW file is pslibrary's, regenerated with an added f projector that was set by agreement with VASP."], "caution": "Some of these results are doubtful; see the notes after them.", "structure": {"cell": {"a": 8.474, "c": 6.312}, "sites": [["Ho", "4d", "1/3", "2/3", 0], ["Ho", "6g", 0.2388, 0, 0.25], ["Si", "6g", 0.5999, 0, 0.25], ["B", "2b", 0, 0, 0]], "relaxed_in": "r²SCAN", "starting_structure": "a calculated one from the Materials Project"}, "values": {"sites": {"Ho1": {"Vzz_1e21_V_per_m2": null}, "Ho2": {"Vzz_1e21_V_per_m2": null}, "Si": {"Vzz_1e21_V_per_m2": 3.34, "asymmetry": 0.32}, "B": {"Vzz_1e21_V_per_m2": 0.59, "asymmetry": 0.0, "Vzz_axis": "along c", "isotope": "11B", "quadrupole_coupling_size_MHz": 0.582, "highest_NQR_line_MHz": 0.291}}}, "ground_state": {"method": "r²SCAN", "program": "our DFT code", "energy_above_hull_meV_per_atom": 160, "magnetic_order_without_4f_moments": "none"}, "notes_on_the_results": {"notes": ["In 10²¹ V/m², Vzz comes out as +2.95 (asymmetry 0.00) at Ho1 and −11.2 (asymmetry 0.30) at Ho2. That isn't given as a value, since the 4f electrons are frozen as a round shell, which leaves out their own gradient.", "By Löwdin's projections, B's p orbital along the axis of Vzz holds 0.74 electrons, and the two across it 0.85 each on average. These counts move charge from anions to cations, so they compare only between sites with like neighbours, and to about 0.03 electron. In our tests an imbalance of under 0.2 electron followed the gradient poorly.", "At Si, a coarser mesh of k-points may change the gradient by up to a quarter, or by 0.04 × 10²¹ V/m² where it is small."]}, "run_times": {"this_property": ["Our DFT code, r²SCAN single point with electric field gradients, 2 runs (18 atoms): 9 s (288 k-points) and 13 s (640 k-points) on 16 vCPUs (AMD EPYC).", "Our DFT code, r²SCAN single point (18 atoms, 288 k-points): 14 s on 16 vCPUs (AMD EPYC).", "Together these used 9.6 vCPU-minutes."]}}